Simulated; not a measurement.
{"film": "Mo", "face": "Mo(110)", "precursor": "Mo(CH2CHCH2)Cp(CO)2", "co_reactants": ["CH3OH"], "abbreviations": {"CpH": "cyclopentadiene, C5H6", "Cp": "cyclopentadienyl, C5H5"}, "about": "A calculated cycle of thermal atomic layer deposition (ALD), in growth on one face of the film itself, so it says nothing of nucleation on another material. Its values are calculated, and use a measurement only where they say so. The precursor and the process may never have been tried, and volatility wasn't calculated. * marks an adsorbed species, (g) a gas and (s) a solid. Formulas show which atoms are joined, and no multiple bonds.", "caveat": "In rev-vdW-DF2's tests of this slab with Cl, CO and an adatom, a finer k-mesh than the energies' moved an energy of adsorption by up to 0.03 eV (1.5%), a wider cell (where the site was the same) by 0.02 eV (0.8%), and more held layers by 0.02 eV (0.9%), where the percentages are of those energies' mean size. ", "series": ["Thermal ALD on Mo(110) with CH3OH, in which the metal's precursor changes", "Thermal ALD on Mo(110) from Mo(CH2CHCH2)Cp(CO)2, in which the co-reactant changes", "Thermal ALD from Mo(CH2CHCH2)Cp(CO)2 and CH3OH, in which the film or its face changes"], "conditions": "Mo(CH2CHCH2)Cp(CO)2 at 10 Pa for 2 s, then CH3OH at 100 Pa for 10 s, each followed by 5 s in vacuum.", "method": {"slab": "The slab was cut from the crystal at rev-vdW-DF2's lattice (a = 3.149 Å), and is 6.7 Å thick, with its lowest 50% of atoms held.", "dft": "Plane-wave PAW DFT in our DFT code. Each adsorbed fragment and each step was calculated alone on a slab about 11 to 14 Å wide. Learned potentials proposed poses and paths, and rev-vdW-DF2 gave the structures and the adsorbates' harmonic vibrations. r²SCAN+rVV10, optB88-vdW and RPBE are single points on those. optB88-vdW is close kin to rev-vdW-DF2, so their agreement shows little. RPBE has no dispersion, and can leave a molecule unbound on those structures, which acts as a false barrier to its landing, so its kinetics means little for bulky precursors.", "network": "The steps were listed by rule: the loss of each ligand, the scissions of small fragments, chosen transfers of H and of ligands, and the ways to volatile products. A step outside that list may be faster. A metal complex or silane that any of our cycles doses is taken only in the pose in which it lands, even where a step makes it on the face. Some have a form that is lower by 0.2 to about 2 eV, so such a step can be far too slow. A larger ligand breaks down only by the one or two routes that a rough search with the learned potential PET-MAD found easiest, and takes H in one order. That choice matters: for one Ru precursor, adding other cycles' carbon fragments cut the growth 7 to 600 times, and the precursor's own deposition thousands of times.", "rates": "Harmonic transition-state theory, on the adsorbates' own modes less a saddle's lowest, with those under 50 cm⁻¹ raised to that, and ideal gases with their full entropy. There's no tunnelling, and equivalent paths count once. Diffusion and a molecule's landing in its adsorbed state are assumed to have no barrier. An atom joins or leaves a solid, with no barrier, as a bare adatom. On a flat face a lone one usually lies well above the solid, so the last ligand may leave more easily at a real step or island. A metal atom can also do so with one of the face's O, as at a kink, and in a further run with one halogen. Either can give etching, which may or may not be real. Where DFT's layers of a compound film's own elements, or of Al or Zn, gather into islands, atoms also pass straight between those and the solids, which can speed etching as well as growth, though a step's values are a lone adatom's. Other atoms first have to leave theirs.", "simulation": "Our own mean-field rate equations, with 15 sites a nm² and nothing fitted to measurements, ran from the clean face for up to 100 cycles. Residues can go on building up for thousands, so even a growth that isn't marked as still changing may later fall, or stop. By-products never return, one with a metal, Si or B but no C or H leaves no faster than its vapour pressure in that functional allows (where it isn't also a reactant, and the calculated solids and 100 Pa of O2 can make it up; RPBE's is often many powers of ten above the others', and can give false etching), and the face keeps its structure. In a cycle, residues stay on top and block the face, and a solid that their chemical potentials favour is only noted. The precursor was also run by itself, on the steps that all its cycles on this face share, and once more with its metal's carbides, nitrides, oxides and phosphides free to grow and one atomic layer of the film within reach. Any carbon of its own can also become graphite, with no barrier, in a third such run, and in no other. In those three its own O, and its N except on a nitride, are crowded as its other fragments are. No other solid has a surface of its own, so the model can miss the growth of an oxide that ends a real window. The cycles ended sooner only where they repeated exactly, or were very slow to integrate. Any others are marked as still changing if their deposit varied by over 5% plus 0.005 atoms a nm² in the last 30, unless they swing. A swing's mean can depend on the time steps. Bare foreign adatoms that are under 1e-20 a site name no solid, unless the face also holds islands of them, or bare carbon chains.", "crowding": "A fragment's binding weakens as in DFT's layers of it, or of one with the same two or more atoms other than H, and steeply beyond the densest, which a small cell can make too sharp for a large ligand. Any other, and NH3, is raised by the layer's spreading pressure times its van der Waals footprint, and if it's volatile by at most its binding. Any attraction in DFT's layers is left out, unless single atoms gather into islands. A gas with a calculated vapour pressure counts as volatile above 1e-4 Pa, a sharp switch that can itself start or stop the growth. Only this cycle's own layers lend their curves, so another cycle on this face may crowd the same fragment differently. A molecule that may lie on top of the layer takes almost no room, so one that evaporates slowly can pile up past a layer. A metal complex's saddle is raised as its reactants are, and any other by the mean of its two sides. There are no hydrogen bonds between unlike species, so NH3 and H2O are hindered too much. In 5678 of our rev-vdW-DF2 calculations of a fragment or a saddle in a layer of another, made after this rule was chosen, the mean rise was 0.52 eV, and 0.80 eV by this rule, whose mean error was 0.50 eV (77% of the rises' mean size). 40% of those layers were of O, CO, Cl or F, and 75% on pure metals. A full layer can jam, since a step's products need their whole size in it, which can give a false lack of growth. Growth can be very sensitive to those sizes: making one residue 7% smaller cut one cycle's a hundredfold, and giving fragments that differ only in H their own sizes, in place of one, moved some onsets by over 200 K, in several functionals alike. The model also assumes that H crowds only H, that bare metal atoms crowd only each other, that a co-reactant's own O, N, halogen, Si, B, Al or Zn species crowd only each other (but for O beside a halide or oxide precursor), and that all the rest crowd each other. In DFT's layers those groups do crowd each other. The assumption stands in for a real layer's defects and for reactions on top of it, so the groups' amounts can add up to more than a real face holds. One further run has a single group. Where a layer was calculated in two cells, and its lone fragment binds more strongly in the wider one than in the narrower, that gain is left out, as is any smaller repulsion."}, "checks_against_measurements": ["This model missed our pass mark against published processes (70% of each outcome right, and temperatures within 50 K, better than guessing their median and 75% in order). So did an earlier version, whose cases guided its changes. It ran at its own doses, on flat faces, and is fitted to no case, but wasn't built blind to any. Growth counted, self-limited or not, at any temperature that the paper tried, unless one foreign solid stayed favoured. The figures are rev-vdW-DF2's. Its new cases are too few for a pass. Of 6 processes that grew the metal, it grew it in 3, but all of those are just old cases with one more dose. In 6 that grew an oxide or a nitride, it grew no metal, but nothing else either. For 7 precursors, its temperatures of decomposition were a mean 219 K from the published ones (42% of the absolute temperature; +162 K with its sign), or 120 K (23%; +40 K) if their carbon can become graphite, against 85 K for guessing their median. Many of the published ones are only upper bounds, and one is disputed. On the old cases, which are no test of the changes, it grew the metal in 19 of the 24 that did (RPBE in 4, and rev-vdW-DF2 in 2 if every adsorbate crowds every other), and wrongly in 3 of the 11 that didn't. It was off by 78 K (16%; +58 K) in 18 lowest reported temperatures of growth, against 47 K for guessing, and by 267 K (50%; +255 K) in 8 of decomposition, or 126 K (24%; +37 K) with graphite, against 86 K. Temperatures outside 50 to 650 °C count as those ends, and without graphite 9 of the 15 precursors didn't decompose below 650 °C. Most of the processes that grew the metal burn the ligands of Ru, Rh or Ir, and none confirms the model's growth from a chloride, or of a silicide or an aluminide.", "Against the tabulated enthalpies of 26 whole reactions of 12 precursors (halides, carbonyls and RuO₄), for each molecule of precursor, the mean absolute error was 1.57 eV (47% of the mean size) in rev-vdW-DF2, 1.59 (47%) in r²SCAN+rVV10, 1.94 (57%) in optB88-vdW and 1.76 (52%) in RPBE. Every one was too far uphill in every method, so the methods' spread doesn't show this error. VASP repeated three of them in all but RPBE, and was a further 0.05 to 0.36 eV uphill (2% to 13% of the error). In rev-vdW-DF2, 93 differences between them of over 0.3 eV (5.1 on average) were 15% off, and 95% had the right sign. So rev-vdW-DF2 missed our pass mark (0.5 eV and 15%). For 3 that burn two precursors' ligands, the mean absolute error was 5.53 eV (8.9% of the mean size) in rev-vdW-DF2, 4.46 (7.1%) in r²SCAN+rVV10, 5.67 (9.1%) in optB88-vdW and 4.88 (7.8%) in RPBE. So rev-vdW-DF2 missed our pass mark (the same).", "Against 15 barriers of small molecules on Ru, Rh, Ir and NiAl, derived from measurements (three are those of functionals that match molecular beams, one of them RPBE), the mean absolute error was 0.41 eV (46% of the mean size) in rev-vdW-DF2, 0.50 (55%) in r²SCAN+rVV10, 0.35 (39%) in optB88-vdW and 0.16 (18%) in RPBE. On average rev-vdW-DF2 put the 7 from the gas 0.56 eV (77%) too low, the 5 splittings on the surface 0.29 eV (31%) too low and the 3 recombinations 0.28 eV (22%) too high. In rev-vdW-DF2, 29 differences between them of over 0.2 eV (0.87 on average) were 58% off, and 86% had the right sign. So rev-vdW-DF2 missed our pass mark (0.2 eV and 25%, with differences under 50% off and 85% right in sign). RPBE met it. Trends between faces are barely tested. No measured case had a halogen, a precursor or a large ligand, or was on Mo or a silicide.", "Against 9 binding energies of H, O and small molecules on Ru, Rh and Ir, derived from measurements, the mean absolute error was 0.33 eV (29% of the mean size) in rev-vdW-DF2, 0.49 (43%) in r²SCAN+rVV10, 0.33 (29%) in optB88-vdW and 0.29 (25%) in RPBE. In rev-vdW-DF2, all of them were too strong. RPBE's error is mostly that of NH₃ and two alkanes, which it binds too weakly or not at all. In rev-vdW-DF2, 7 differences between them of over 0.2 eV (0.61 on average) were 25% off, and 100% had the right sign. So rev-vdW-DF2 missed our pass mark (0.2 eV and 25%, with differences under 50% off and 85% right in sign). Trends between faces are barely tested. No measured case had a halogen, a precursor or a large ligand, or was on Mo or a compound."], "this_network": {"fragments": 78, "steps": {"with a saddle": 114, "with no saddle on their lowest proposed path": 1, "with an estimated top": 5}, "layers": 13}, "how_steps_are_given": "Each functional's list is the reaction energy and the barrier (electronic, in eV), and log10 of the rate constant per second at 200, 300 and 400 °C. All are for the bare face, and count from reactants that lie apart, so crowding changes them. A rate is the constant times each reactant's coverage, and a landing's is for one site at its dose's pressure. The bonds and the prefactor are rev-vdW-DF2's, and the prefactor goes with the electronic barrier at 300 °C. The lists of fastest steps rank only scissions, chosen transfers and desorption, and not additions or most other reverse steps, which may be faster.", "cycle": {"simulation": "rev-vdW-DF2's at 400 °C", "outcome": "no growth of Mo, with solid C favoured", "route": "A closed route for one unit of film, which doesn't run at any useful rate. It's pieced together from the commonest steps in any of that simulation's cycles, with a preference for taking up a co-reactant and for ordinary by-products.", "net": {"reaction": "Mo(CH2CHCH2)Cp(CO)2(g) + 3 CH3OH(g) → Mo(s) + 8/3 CH3CHCH2(g) + 3 HCHO(g) + 2 CO(g)", "electronic energy, and free energy at 200, 300 and 400 °C with each gas at 1 bar, in eV": {"rev-vdW-DF2": [4.05, 0.7, 0.1, -0.5], "r²SCAN+rVV10": [4.48, 1.13, 0.52, -0.07], "optB88-vdW": [3.85, 0.5, -0.1, -0.7], "RPBE": [3.06, -0.28, -0.89, -1.49]}, "agreement": "The functionals disagree on the sign at 300 °C, where they differ by up to 1.41 eV, or 350% of its mean size.", "by_other_methods": {"about": "Enthalpy at 298 K, partly from measurement. The gases and the solid's free atoms are in each method, in Gaussians, with rev-vdW-DF2's vibrations. The atoms condense by their elements' measured enthalpies of sublimation (CRC Handbook, 2000), and a compound forms from its elements in rev-vdW-DF2. It has no spin–orbit coupling, whose lowering of a heavy atom would put deposition further downhill. No rate or simulation uses it. Against the tabulated enthalpies of 12 reductions of gaseous halides and oxides by H₂, the mean absolute error was 0.46 eV (20% of the mean size) in ωB97M-V, 0.55 (23%) in ωB97M(2) and 0.35 (15%) in CCSD(T). So ωB97M-V missed our pass mark (0.5 eV and 15%). On the 26 reactions by which the slabs' methods were checked, the mean absolute error was 0.72 eV (21% of the mean size) in ωB97M-V, 0.85 (25%) in ωB97M(2) and 0.32 (9.4%) in CCSD(T). On the 3 that burn ligands, the mean absolute error was 1.68 eV (2.7% of the mean size) in ωB97M-V, 1.68 (2.7%) in ωB97M(2) and 0.32 (2.1%) in CCSD(T) (on the 1 that gave a value). No scored case had Rh or Ir.", "enthalpy_at_25_°C_eV": {"CCSD(T)": 2.49, "ωB97M-V": 2.16, "ωB97M(2)": 2.93}}}, "doses": [{"dose": "Mo(CH2CHCH2)Cp(CO)2", "sum": "Mo(CH2CHCH2)Cp(CO)2(g) + 6 H* → Mo(s) + 8/3 CH3CHCH2(g) + 2 CO(g)", "steps": [{"step": "Mo(CH2CHCH2)Cp(CO)2(g) → Mo(CH2CHCH2)Cp(CO)2*", "rev-vdW-DF2": [-5.17, 0.0, 3.7, 3.7, 3.6], "r²SCAN+rVV10": [-5.74, 0.0, 3.7, 3.7, 3.6], "optB88-vdW": [-4.85, 0.0, 3.7, 3.7, 3.6], "RPBE": [-2.33, 0.0, 3.7, 3.7, 3.6]}, {"step": "Mo(CH2CHCH2)Cp(CO)2* → MoCp(CO)2* + CH2CHCH2*", "times": "8/3", "note": "Its top isn't a converged saddle, but is held where a learned potential's was.", "rev-vdW-DF2": [-1.34, 0.14, 11.3, 11.6, 11.8], "r²SCAN+rVV10": [-1.46, 0.15, 11.2, 11.5, 11.7], "optB88-vdW": [-1.33, 0.1, 11.7, 11.9, 12.1], "RPBE": [-1.49, 0.12, 11.5, 11.7, 11.9], "log10_prefactor": 12.8}, {"step": "MoCp(CO)2* → MoCp(CO)* + CO*", "rev-vdW-DF2": [0.77, 0.92, 3.3, 5.1, 6.3], "r²SCAN+rVV10": [0.76, 0.96, 2.9, 4.7, 5.9], "optB88-vdW": [0.88, 0.9, 3.5, 5.2, 6.4], "RPBE": [1.12, 1.12, 2.6, 4.5, 5.9], "bonds_at_the_saddle": "Mo–C 2.69 Å", "log10_prefactor": 13.1}, {"step": "MoCp(CO)* → Mo(Cp)* + CO*", "rev-vdW-DF2": [0.57, 1.07, 1.7, 3.9, 5.5], "r²SCAN+rVV10": [0.62, 1.15, 0.8, 3.2, 4.9], "optB88-vdW": [0.5, 0.87, 3.8, 5.7, 7.0], "RPBE": [0.38, 0.38, 9.1, 10.1, 10.7], "bonds_at_the_saddle": "Mo–C 3.48 Å", "log10_prefactor": 13.3}, {"step": "Mo(Cp)* → Mo* + (Cp)*", "rev-vdW-DF2": [-0.03, 0.15, 11.0, 11.3, 11.5], "r²SCAN+rVV10": [-0.05, 0.18, 10.7, 11.1, 11.3], "optB88-vdW": [-0.07, 0.11, 11.4, 11.7, 11.9], "RPBE": [-0.12, 0.11, 11.4, 11.6, 11.8], "bonds_at_the_saddle": "Mo–C 3.27 Å", "log10_prefactor": 12.6}, {"step": "(Cp)* → CHCHCHCHCH*", "rev-vdW-DF2": [-0.53, 0.63, 6.7, 7.8, 8.6], "r²SCAN+rVV10": [-0.61, 0.65, 6.6, 7.7, 8.5], "optB88-vdW": [-0.52, 0.66, 6.4, 7.6, 8.4], "RPBE": [-0.46, 0.69, 6.2, 7.4, 8.2], "bonds_at_the_saddle": "C–C 2.00 Å", "log10_prefactor": 13.4}, {"step": "CHCHCHCHCH* → CHCHCCHCH* + H*", "rev-vdW-DF2": [-0.44, 0.43, 10.5, 11.0, 11.4], "r²SCAN+rVV10": [-0.53, 0.4, 10.7, 11.2, 11.6], "optB88-vdW": [-0.42, 0.48, 9.9, 10.5, 11.0], "RPBE": [-0.38, 0.49, 9.8, 10.5, 10.9], "bonds_at_the_saddle": "C–H 1.54 Å", "log10_prefactor": 14.8}, {"step": "CHCHCCHCH* → CHCHCCH* + CH*", "rev-vdW-DF2": [-0.7, 0.56, 7.8, 8.7, 9.4], "r²SCAN+rVV10": [-0.83, 0.51, 8.3, 9.2, 9.8], "optB88-vdW": [-0.64, 0.67, 6.5, 7.7, 8.6], "RPBE": [-0.72, 0.61, 7.2, 8.2, 9.0], "bonds_at_the_saddle": "C–C 1.90 Å", "log10_prefactor": 13.6}, {"step": "CHCHCCH* → C2H2* + CHC*", "rev-vdW-DF2": [-0.95, 0.41, 8.9, 9.6, 10.1], "r²SCAN+rVV10": [-1.09, 0.4, 9.0, 9.7, 10.2], "optB88-vdW": [-0.95, 0.46, 8.4, 9.2, 9.8], "RPBE": [-0.97, 0.46, 8.4, 9.2, 9.8], "bonds_at_the_saddle": "C–C 1.85 Å", "log10_prefactor": 13.2}, {"step": "CHC* → C2* + H*", "times": "1/3", "rev-vdW-DF2": [-0.15, 1.0, 3.8, 5.5, 6.6], "r²SCAN+rVV10": [-0.21, 1.02, 3.6, 5.3, 6.5], "optB88-vdW": [-0.14, 1.05, 3.3, 5.1, 6.3], "RPBE": [-0.1, 1.05, 3.3, 5.0, 6.3], "bonds_at_the_saddle": "C–H 1.39 Å", "log10_prefactor": 14.3}, {"step": "CH2CHCH2* + H* → CH3CHCH2*", "times": "8/3", "rev-vdW-DF2": [0.69, 1.01, 2.5, 4.4, 5.8], "r²SCAN+rVV10": [0.79, 1.11, 1.4, 3.6, 5.1], "optB88-vdW": [0.61, 0.99, 2.8, 4.7, 6.0], "RPBE": [0.48, 0.92, 3.5, 5.3, 6.5], "bonds_at_the_saddle": "C–H 1.54 Å", "log10_prefactor": 13.3}, {"step": "CH3CHCH2* → CH3CHCH2(g)", "times": "8/3", "rev-vdW-DF2": [1.74, 1.74, -0.9, 2.4, 4.6], "r²SCAN+rVV10": [1.98, 1.98, -3.4, 0.3, 2.8], "optB88-vdW": [1.62, 1.62, 0.3, 3.4, 5.5], "RPBE": [0.72, 0.72, 10.0, 11.3, 12.2], "log10_prefactor": 17.6}, {"step": "CHC* + H* → C2H2*", "times": "2/3", "rev-vdW-DF2": [0.03, 1.1, 2.0, 4.1, 5.5], "r²SCAN+rVV10": [0.08, 1.2, 1.0, 3.2, 4.8], "optB88-vdW": [0.01, 1.11, 1.9, 4.0, 5.4], "RPBE": [-0.01, 1.1, 2.0, 4.1, 5.5], "bonds_at_the_saddle": "C–H 1.69 Å", "log10_prefactor": 13.8}, {"step": "C2* → 2 C*", "times": "1/3", "rev-vdW-DF2": [0.13, 1.78, -5.2, -2.0, 0.3], "r²SCAN+rVV10": [0.1, 1.82, -5.6, -2.3, 0.1], "optB88-vdW": [0.21, 1.78, -5.1, -1.9, 0.4], "RPBE": [0.35, 1.74, -4.7, -1.5, 0.7], "bonds_at_the_saddle": "C–C 2.06 Å", "log10_prefactor": 13.7}, {"step": "CO* → CO(g)", "times": "2", "rev-vdW-DF2": [1.97, 1.97, -4.7, -1.1, 1.4], "r²SCAN+rVV10": [2.17, 2.17, -6.7, -2.8, -0.1], "optB88-vdW": [1.91, 1.91, -4.0, -0.5, 1.8], "RPBE": [1.45, 1.45, 0.9, 3.5, 5.3], "log10_prefactor": 16.2}, {"step": "C* + H* → CH*", "times": "2/3", "rev-vdW-DF2": [0.01, 1.12, 1.5, 3.6, 5.0], "r²SCAN+rVV10": [0.03, 1.21, 0.5, 2.7, 4.3], "optB88-vdW": [-0.04, 1.13, 1.4, 3.5, 4.9], "RPBE": [-0.16, 1.08, 1.9, 3.9, 5.3], "bonds_at_the_saddle": "C–H 1.53 Å", "log10_prefactor": 13.4}, {"step": "C2H2* + CH* → CHCHCH*", "times": "5/3", "rev-vdW-DF2": [1.16, 1.34, -1.6, 0.9, 2.7], "r²SCAN+rVV10": [1.32, 1.47, -3.0, -0.2, 1.7], "optB88-vdW": [1.18, 1.36, -1.9, 0.7, 2.5], "RPBE": [1.22, 1.38, -2.0, 0.6, 2.4], "bonds_at_the_saddle": "C–C 1.84 Å", "log10_prefactor": 12.7}, {"step": "CHCHCH* + H* → CH2CHCH*", "times": "5/3", "rev-vdW-DF2": [0.43, 0.82, 4.0, 5.6, 6.7], "r²SCAN+rVV10": [0.51, 0.91, 3.0, 4.8, 6.0], "optB88-vdW": [0.37, 0.78, 4.4, 5.9, 7.0], "RPBE": [0.35, 0.76, 4.7, 6.1, 7.2], "bonds_at_the_saddle": "C–H 1.53 Å", "log10_prefactor": 12.8}, {"step": "MoCp(CO)2* + CH2CHCH* → Mo(CH2CHCH)Cp(CO)2*", "times": "5/3", "rev-vdW-DF2": [0.57, 1.02, 2.1, 4.0, 5.4], "r²SCAN+rVV10": [0.7, 1.12, 1.1, 3.2, 4.6], "optB88-vdW": [0.56, 1.01, 2.2, 4.1, 5.5], "RPBE": [0.66, 1.11, 1.2, 3.3, 4.7], "bonds_at_the_saddle": "Mo–C 3.54 Å", "log10_prefactor": 13.0}, {"step": "Mo(CH2CHCH)Cp(CO)2* + H* → Mo(CH2CHCH2)Cp(CO)2*", "times": "5/3", "rev-vdW-DF2": [1.14, 1.6, -3.3, -0.4, 1.7], "r²SCAN+rVV10": [1.17, 1.63, -3.7, -0.7, 1.5], "optB88-vdW": [1.14, 1.65, -3.8, -0.8, 1.4], "RPBE": [1.17, 1.71, -4.5, -1.3, 0.9], "bonds_at_the_saddle": "C–H 1.59 Å", "log10_prefactor": 13.7}, {"step": "Mo* → Mo(s)", "reaction_energy_eV": {"rev-vdW-DF2": -1.12, "r²SCAN+rVV10": -1.18, "optB88-vdW": -1.03, "RPBE": -0.99}}]}, {"dose": "CH3OH", "sum": "3 CH3OH(g) → 3 HCHO(g) + 6 H*", "steps": [{"step": "CH3OH(g) → CH3OH*", "times": "3", "rev-vdW-DF2": [-0.84, 0.0, 5.2, 5.1, 5.1], "r²SCAN+rVV10": [-0.96, 0.0, 5.2, 5.1, 5.1], "optB88-vdW": [-0.87, 0.0, 5.2, 5.1, 5.1], "RPBE": [-0.27, 0.0, 4.4, 4.1, 4.0]}, {"step": "CH3OH* → CH3O* + H*", "times": "3", "rev-vdW-DF2": [-1.57, 0.25, 11.6, 11.7, 11.9], "r²SCAN+rVV10": [-1.69, 0.25, 11.5, 11.7, 11.8], "optB88-vdW": [-1.58, 0.28, 11.2, 11.4, 11.6], "RPBE": [-1.29, 0.41, 9.8, 10.3, 10.6], "bonds_at_the_saddle": "O–H 1.18 Å", "log10_prefactor": 13.9}, {"step": "CH3O* → HCHO* + H*", "times": "3", "rev-vdW-DF2": [-0.23, 0.88, 5.1, 6.4, 7.4], "r²SCAN+rVV10": [-0.32, 0.88, 5.0, 6.3, 7.3], "optB88-vdW": [-0.11, 0.96, 4.1, 5.7, 6.7], "RPBE": [-0.08, 0.97, 4.0, 5.6, 6.6], "bonds_at_the_saddle": "C–H 1.55 Å", "log10_prefactor": 14.1}, {"step": "HCHO* → HCHO(g)", "times": "3", "rev-vdW-DF2": [2.39, 2.39, -7.8, -3.4, -0.4], "r²SCAN+rVV10": [2.68, 2.68, -10.8, -5.9, -2.5], "optB88-vdW": [2.33, 2.33, -7.1, -2.9, 0.0], "RPBE": [1.57, 1.57, 1.0, 3.8, 5.8], "log10_prefactor": 17.6}]}]}, "competing_reactions": {"fastest_steps_of_each_reactant_and_ligand": {"Mo(CH2CHCH2)Cp(CO)2*": [{"step": "Mo(CH2CHCH2)Cp(CO)2* → MoCp(CO)2* + CH2CHCH2*", "values": "as above"}, {"step": "Mo(CH2CHCH2)Cp(CO)2* → Mo(CH2CHCH)Cp(CO)2* + H*", "rev-vdW-DF2": [-1.14, 0.46, 9.8, 10.5, 11.0], "r²SCAN+rVV10": [-1.17, 0.46, 9.8, 10.5, 10.9], "optB88-vdW": [-1.14, 0.51, 9.3, 10.1, 10.6], "RPBE": [-1.17, 0.54, 9.0, 9.8, 10.4], "bonds_at_the_saddle": "C–H 1.59 Å", "log10_prefactor": 14.5}, {"step": "Mo(CH2CHCH2)Cp(CO)2* → Mo(CH2CHCH2)Cp(CO)* + CO*", "rev-vdW-DF2": [-0.02, 0.38, 8.9, 9.7, 10.2], "r²SCAN+rVV10": [-0.06, 0.42, 8.5, 9.3, 9.9], "optB88-vdW": [-0.1, 0.35, 9.3, 9.9, 10.4], "RPBE": [-0.27, 0.4, 8.7, 9.5, 10.0], "bonds_at_the_saddle": "Mo–C 2.74 Å", "log10_prefactor": 13.0}, {"step": "Mo(CH2CHCH2)Cp(CO)2* → Mo(CH2CHCH2)Cp(CO)2(g)", "rev-vdW-DF2": [5.17, 5.17, -35.8, -26.0, -19.1], "r²SCAN+rVV10": [5.74, 5.74, -41.9, -31.0, -23.4], "optB88-vdW": [4.85, 4.85, -32.4, -23.2, -16.7], "RPBE": [2.33, 2.33, -5.5, -1.0, 2.2], "log10_prefactor": 19.5}], "CH3OH*": [{"step": "CH3OH* → CH3O* + H*", "values": "as above"}, {"step": "CH3OH* → CH3OH(g)", "rev-vdW-DF2": [0.84, 0.84, 7.7, 9.1, 10.0], "r²SCAN+rVV10": [0.96, 0.96, 6.4, 8.0, 9.1], "optB88-vdW": [0.87, 0.87, 7.4, 8.8, 9.8], "RPBE": [0.27, 0.27, 13.0, 13.1, 13.1], "log10_prefactor": 16.5}, {"step": "CH3OH* → CH2OH* + H*", "rev-vdW-DF2": [-0.56, 0.69, 6.2, 7.2, 7.9], "r²SCAN+rVV10": [-0.66, 0.72, 6.0, 7.0, 7.7], "optB88-vdW": [-0.47, 0.78, 5.3, 6.4, 7.3], "RPBE": [-0.26, 0.91, 3.9, 5.3, 6.3], "bonds_at_the_saddle": "C–H 1.48 Å", "log10_prefactor": 13.3}], "CH2CHCH2*": [{"step": "CH2CHCH2* → CH2CHCH* + H*", "rev-vdW-DF2": [-0.37, 0.53, 9.2, 10.0, 10.6], "r²SCAN+rVV10": [-0.41, 0.58, 8.7, 9.6, 10.3], "optB88-vdW": [-0.37, 0.54, 9.1, 9.9, 10.5], "RPBE": [-0.35, 0.57, 8.9, 9.7, 10.4], "bonds_at_the_saddle": "C–H 1.76 Å", "log10_prefactor": 14.7}], "(Cp)*": [{"step": "(Cp)* → CHCHCHCHCH*", "values": "as above"}, {"step": "(Cp)* → cyclo[CCHCHCHCH]* + H*", "rev-vdW-DF2": [-0.31, 0.75, 6.2, 7.3, 8.2], "r²SCAN+rVV10": [-0.41, 0.75, 6.2, 7.4, 8.2], "optB88-vdW": [-0.29, 0.8, 5.7, 6.9, 7.8], "RPBE": [-0.27, 0.78, 5.9, 7.1, 8.0], "bonds_at_the_saddle": "C–H 1.51 Å", "log10_prefactor": 14.0}], "CO*": [{"step": "CO* → C* + O*", "rev-vdW-DF2": [-1.73, 0.83, 3.9, 5.4, 6.4], "r²SCAN+rVV10": [-1.88, 0.9, 3.1, 4.7, 5.8], "optB88-vdW": [-1.71, 0.82, 4.0, 5.4, 6.4], "RPBE": [-1.4, 1.03, 1.8, 3.6, 4.9], "bonds_at_the_saddle": "C–O 1.88 Å", "log10_prefactor": 12.7}, {"step": "CO* → CO(g)", "values": "as above"}]}, "the_precursor_alone": {"about": "One dose and purge of the precursor on the clean face at 400 °C, in rev-vdW-DF2's simulation.", "gases_given_off_less_taken_up_per_nm2": {"H2(g)": 4.1, "Mo(CH2CHCH2)Cp(CO)2(g)": -1.6}, "left_on_each_nm2": {"C2*": 2.4, "MoCp(CO)2*": 1.5, "C*": 0.51, "O*": 0.16}, "one_of_its_routes": "Mo(CH2CHCH2)Cp(CO)2(g) → MoCp(CO)2* + 5/2 H2(g) + 3/2 C2*", "steps": [{"step": "Mo(CH2CHCH2)Cp(CO)2(g) → Mo(CH2CHCH2)Cp(CO)2*", "values": "as above"}, {"step": "Mo(CH2CHCH2)Cp(CO)2* → MoCp(CO)2* + CH2CHCH2*", "values": "as above"}, {"step": "CH2CHCH2* → CH2CHCH* + H*", "values": "as above"}, {"step": "CH2CHCH* → CHCHCH* + H*", "rev-vdW-DF2": [-0.43, 0.39, 10.3, 10.8, 11.2], "r²SCAN+rVV10": [-0.51, 0.4, 10.2, 10.7, 11.1], "optB88-vdW": [-0.37, 0.41, 10.0, 10.6, 11.0], "RPBE": [-0.35, 0.4, 10.1, 10.7, 11.1], "bonds_at_the_saddle": "C–H 1.53 Å", "log10_prefactor": 14.2}, {"step": "CHCHCH* → C2H2* + CH*", "rev-vdW-DF2": [-1.16, 0.17, 11.2, 11.5, 11.7], "r²SCAN+rVV10": [-1.32, 0.15, 11.5, 11.8, 11.9], "optB88-vdW": [-1.18, 0.18, 11.1, 11.5, 11.7], "RPBE": [-1.22, 0.16, 11.4, 11.6, 11.9], "bonds_at_the_saddle": "C–C 1.84 Å", "log10_prefactor": 13.1}, {"step": "C2H2* → CHC* + H*", "rev-vdW-DF2": [-0.03, 1.07, 3.5, 5.3, 6.5], "r²SCAN+rVV10": [-0.08, 1.12, 3.0, 4.8, 6.1], "optB88-vdW": [-0.01, 1.1, 3.2, 5.0, 6.3], "RPBE": [0.01, 1.12, 3.0, 4.9, 6.2], "bonds_at_the_saddle": "C–H 1.69 Å", "log10_prefactor": 14.7}, {"step": "CHC* → C2* + H*", "values": "as above"}, {"step": "CH* → C* + H*", "rev-vdW-DF2": [-0.01, 1.11, 2.3, 4.2, 5.5], "r²SCAN+rVV10": [-0.03, 1.18, 1.5, 3.5, 4.9], "optB88-vdW": [0.04, 1.17, 1.6, 3.6, 5.0], "RPBE": [0.16, 1.24, 0.9, 3.0, 4.5], "bonds_at_the_saddle": "C–H 1.53 Å", "log10_prefactor": 13.9}, {"step": "2 C* → C2*", "times": "1/2", "rev-vdW-DF2": [-0.13, 1.65, -4.3, -1.3, 0.9], "r²SCAN+rVV10": [-0.1, 1.72, -5.0, -1.9, 0.4], "optB88-vdW": [-0.21, 1.57, -3.5, -0.6, 1.4], "RPBE": [-0.35, 1.39, -1.5, 1.1, 2.8], "bonds_at_the_saddle": "C–C 2.06 Å", "log10_prefactor": 13.2}, {"step": "2 H* → H2*, with no saddle by assumption", "times": "5/2", "note": "Many starts of H2* fell apart as they relaxed on the learned potential PET-MAD, so the simulation lets it split and rejoin with no saddle, beside any path that has one. DFT didn't test that.", "reaction_energy_eV": {"rev-vdW-DF2": 1.01, "r²SCAN+rVV10": 1.13, "optB88-vdW": 0.99, "RPBE": 0.95}}, {"step": "H2* → H2(g)", "times": "5/2", "rev-vdW-DF2": [0.4, 0.4, 10.5, 11.1, 11.6], "r²SCAN+rVV10": [0.49, 0.49, 9.5, 10.3, 10.9], "optB88-vdW": [0.35, 0.35, 11.0, 11.6, 11.9], "RPBE": [0.21, 0.21, 12.6, 12.8, 13.0], "log10_prefactor": 14.7}]}, "by_thermodynamics": {"about": "Each reactant's most favourable overall reaction by itself or with the film, whatever its rate, among the calculated solids and this network's gases, by rev-vdW-DF2's free energy at 300 °C.", "Mo(CH2CHCH2)Cp(CO)2": {"reaction": "20 Mo(s) + Mo(CH2CHCH2)Cp(CO)2(g) → 10 Mo2C(s) + MoO2(s) + 5 H2(g)", "electronic energy, and free energy at 200, 300 and 400 °C with each gas at 1 bar, in eV": {"rev-vdW-DF2": [-9.21, -12.23, -12.58, -12.96], "r²SCAN+rVV10": [-8.45, -11.48, -11.83, -12.21], "optB88-vdW": [-8.87, -11.89, -12.24, -12.62], "RPBE": [-5.31, -8.34, -8.69, -9.06]}, "agreement": "The functionals agree on the sign at 300 °C, where they differ by up to 3.89 eV, or 34% of its mean size."}, "CH3OH": {"reaction": "5/2 Mo(s) + CH3OH(g) → Mo2C(s) + 1/2 MoO2(s) + 2 H2(g)", "electronic energy, and free energy at 200, 300 and 400 °C with each gas at 1 bar, in eV": {"rev-vdW-DF2": [-1.41, -2.13, -2.19, -2.26], "r²SCAN+rVV10": [-1.32, -2.03, -2.09, -2.16], "optB88-vdW": [-1.53, -2.25, -2.31, -2.38], "RPBE": [-0.63, -1.35, -1.41, -1.48]}, "agreement": "The functionals agree on the sign at 300 °C, where they differ by up to 0.90 eV, or 45% of its mean size."}}, "decomposition_in_the_gas": {"method": "Single points in Gaussian bases in our DFT code, on PBE0-D3(BJ) structures, for the single steps that a search with the learned potential OrbMol-v2 found likeliest. Saddles have transition-state theory's rates, and bonds that break without one a ceiling, from rejoining at every collision. The rates are for 10 Pa of the vapour in 100 Pa of N2, and are forward ones alone, so less is lost where the products rejoin. Surfaces, chains and routes of several steps aren't counted, and can be far faster. Against 5 measured rates of silanes' and aluminium alkyls' eliminations at high pressure, the rates were off by a mean factor of 18.1 in ωB97M-V, 19.8 in PBE0-D3(BJ) and 86.0 in r²SCAN-D4. As free-energy barriers, in ωB97M-V, 8 differences between them of over 0.2 eV (0.68 on average) were 29% off, and 100% had the right sign. So ωB97M-V missed our pass mark (tenfold, with differences under 50% off and 85% right in sign). No transition metal's rate was checked, nor the slowing at low pressure. These rates aren't in the simulation.", "Mo(CH2CHCH2)Cp(CO)2": {"fastest_at_400_°C": "Mo(CH2CHCH2)Cp(CO)2 → Mo(CH2CHCH2)Cp(CO) + CO", "log10 of a ceiling on the calculated channels' forward rate per second at 200, 300 and 400 °C": {"ωB97M-V": [-2.1, 1.5, 4.0], "PBE0-D3(BJ)": [-6.0, -1.7, 1.3], "r²SCAN-D4": [-6.8, -2.4, 0.7], "ωB97M(2)": [-4.1, -0.2, 2.6], "CCSD(T)": [-3.4, 0.4, 3.1]}}, "CH3OH": {"fastest_at_400_°C": "CH3OH → CH3 + OH", "log10 of a ceiling on the calculated channels' forward rate per second at 200, 300 and 400 °C": {"ωB97M-V": [-27.2, -20.1, -15.0], "PBE0-D3(BJ)": [-26.3, -19.3, -14.4], "r²SCAN-D4": [-24.5, -17.9, -13.2], "ωB97M(2)": [-27.5, -20.3, -15.2], "CCSD(T)": [-26.8, -19.7, -14.8]}}}}, "simulated_growth": {"about": "Simulated every 25 °C. Growth is the metal's atoms a nm² in the last cycle, and counts from 0.15. It's unlimited, as in chemical vapour deposition, if it's over 30 or if a dose of the precursor by itself still deposits over a quarter as much after 200 to 1,900 s of it, on the shared steps, which lack any traps or routes that this cycle's add. That deposit may then still be changing, by tenfold or more. What one reactant deposits otherwise is named at about that share, and etching is a net loss of the metal. Such rates assume an endless supply of gas. Self-limited growth needn't be saturated, since the cycle may clear the residues that stop a reactant by itself. A window is where growth is self-limited, the metal's share of the deposit is within 9 at.% of the film's, the precursor doesn't go on depositing with its residues, and no foreign solid is named. One is named only if it's favoured at the end of every dose (in unlimited growth, of the precursor's), among the elements and the incomplete set of compounds, nearly all binary, that were calculated. The face also has to hold over one atom a nm² of each of its foreign elements, even if only in whole ligands, so a solid may be favoured within a window too. Of several, the one that gains most for each of its atoms is named, though another may be more stable. All four functionals put every checked deposition from a halide, a carbonyl or RuO4 too far uphill, by about half of its enthalpy's mean size, so a lack of growth, or etching, may be false even where they agree.", "doubt": "As the precursor lands, a ligand already lets go of much of its hold on the metal, so its binding includes that, and its first barriers aren't those of the whole molecule. Whether a search finds such a form is partly chance, and can make similar precursors' binding differ by over 2 eV. The precursor's carbon has no sink in the model's main runs, so any that stays shuts the face, and limits the growth by assumption. A lack of deposition by the precursor alone, or a window's upper end, is therefore no sign that it's stable. In the other limit, if its carbon can also become graphite with no barrier, which may be too easy, the precursor alone first goes on depositing at 525 °C in rev-vdW-DF2. Only bare C atoms and chains become graphite, so any other fragments can jam the face, and delay that by over 100 K.", "rev-vdW-DF2": {"outcomes": {"50 to 650 °C": "no growth of Mo, with solid C favoured"}, "°C": [100, 150, 200, 250, 300, 350, 400], "Mo in a cycle": [0, 0, 0, 0, 0, 0, 0], "Mo from the precursor alone, with no sink for its carbon": [0, 0, 0, 0, 0, 0, 0], "Mo from the precursor alone, if its residues can form solids, and its carbon graphite, with no barrier": [0, 0, 0, 0, 0, 0, 0], "C left in broken ligands by its first dose": [4.9, 4.8, 4.7, 4.7, 4.8, 4.8, 5.2], "at_400_°C_where_the_cycles_give_no_growth": {"left_on_each_nm2": {"C2*": 2.4, "MoCp(CO)2*": 1.5, "C*": 0.52, "O*": 0.24}}}, "r²SCAN+rVV10": {"outcomes": {"50 to 650 °C": "no growth of Mo, with solid C favoured"}, "°C": [100, 150, 200, 250, 300, 350, 400], "Mo in a cycle": [0, 0, 0, 0, 0, 0, 0], "Mo from the precursor alone, with no sink for its carbon": [0, 0, 0, 0, 0, 0, 0], "Mo from the precursor alone, if its residues can form solids, and its carbon graphite, with no barrier": [0, 0, 0, 0, 0, 0, 0], "C left in broken ligands by its first dose": [4.9, 4.8, 4.7, 4.7, 4.7, 4.8, 4.9], "at_400_°C_where_the_cycles_give_no_growth": {"left_on_each_nm2": {"C2*": 2.4, "MoCp(CO)2*": 1.6, "C*": 0.23, "O*": 0.13}}}, "optB88-vdW": {"outcomes": {"50 to 650 °C": "no growth of Mo, with solid C favoured"}, "°C": [100, 150, 200, 250, 300, 350, 400], "Mo in a cycle": [0, 0, 0, 0, 0, 0, 0], "Mo from the precursor alone, with no sink for its carbon": [0, 0, 0, 0, 0, 0, 0], "Mo from the precursor alone, if its residues can form solids, and its carbon graphite, with no barrier": [0, 0, 0, 0, 0, 0, 0], "C left in broken ligands by its first dose": [4.9, 4.7, 4.7, 4.7, 4.8, 4.9, 5.4], "at_400_°C_where_the_cycles_give_no_growth": {"left_on_each_nm2": {"C2*": 2.5, "MoCp(CO)2*": 1.4, "C*": 0.63, "O*": 0.36}}}, "RPBE": {"outcomes": {"50 to 650 °C": "no growth of Mo, with solid C favoured"}, "°C": [100, 150, 200, 250, 300, 350, 400], "Mo in a cycle": [0, 0, 0, 0, 0, 0, 0], "Mo from the precursor alone, with no sink for its carbon": [0, 0, 0, 0, 0, 0, 0], "Mo from the precursor alone, if its residues can form solids, and its carbon graphite, with no barrier": [0, 0, 0, 0, 0, 2.4, 21], "C left in broken ligands by its first dose": [4.5, 4.5, 4.5, 4.5, 4.6, 5.3, 8.5], "at_400_°C_where_the_cycles_give_no_growth": {"left_on_each_nm2": {"C2*": 6.2, "C*": 0.88, "O*": 0.82}, "most_limiting_step": "The face is still slowly filling with C and O, of which the doses remove less than they bring."}}, "rev-vdW-DF2, if every adsorbate crowds every other": {"50 to 100 °C": "no growth of Mo, with solid MoC favoured", "125 to 650 °C": "no growth of Mo, with solid C favoured"}}, "one_simulated_cycle": {"about": "Cycle 100 of rev-vdW-DF2's simulation at 400 °C, on each nm². Only the largest amounts are given.", "doses": [{"dose": "Mo(CH2CHCH2)Cp(CO)2", "gases_given_off_less_taken_up": {}, "left_after_its_purge": {"C2*": 2.4, "MoCp(CO)2*": 1.5, "C*": 0.52, "O*": 0.24}}, {"dose": "CH3OH", "gases_given_off_less_taken_up": {"H2(g)": 0.013, "CH3OH(g)": -0.013, "HCHO(g)": 0.013}, "left_after_its_purge": {"C2*": 2.4, "MoCp(CO)2*": 1.5, "C*": 0.52, "O*": 0.24}}]}, "simulated_window_up_to_400_°C": {"rev-vdW-DF2": "none", "r²SCAN+rVV10": "none", "optB88-vdW": "none", "RPBE": "none", "agreement": "No functional has one.", "rev-vdW-DF2, if every adsorbate crowds every other": "none"}}